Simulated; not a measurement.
{"formula": "ScZrRh2", "space_group": "P4/mmm", "property": "relaxed structure and formation energy", "method": {"name": "r²SCAN", "program": "dft", "known_error": "On alloys and other crystals with few anions or none in our tests, it missed measured formation enthalpies by 0.05 eV per atom and volumes by 1.5% on average. Its competing phases and elements may have used any of our builds. Put on one zero, their energies agreed within 0.13 meV per atom in nine of ten, but about one magnetic run in fifty ended in another state."}, "notes": ["A learned potential took the relaxation's first steps, and DFT finished it. No distortion of lower symmetry was looked for, except any that an order of spins or orbitals brings, so the crystal may be unstable against one.", "The hull is built from a list of measured and predicted phases of these elements, in the same method. Most of those were relaxed by a learned potential and then loosely by DFT, which in a few left the potential's cell as it was.", "In our tests the cohesive energies of 22 transition metals missed by 0.4 eV per atom on average, and a compound carries its elements' errors in proportion.", "The states at the Fermi level are averaged over about 0.1 eV.", "The formation energy is relative to hcp Sc (ferromagnetic in r²SCAN, unlike the real metal; the moments lower that metal by about 40 meV per Sc atom), ω-Zr (lower in r²SCAN than its usual form) and fcc Rh."], "values": {"formation_energy_eV_per_atom": -0.937, "energy_above_hull_meV_per_atom": 36, "cohesive_energy_eV_per_atom": 6.09, "band_gap_eV": 0.0, "states_at_fermi_level_per_eV_per_atom": 0.72, "unenhanced_sommerfeld_coefficient_mJ_per_K2_per_mol_of_atoms": 1.69, "density_g_per_cm3": 8.27, "volume_Å3_per_atom": 17.17, "magnetic_order": "none", "dimensions_of_bonding": 3, "is_polar": false, "nearest_neighbours_Å": {"Sc–Rh": 2.82, "Zr–Rh": 2.82}, "neighbours": {"Sc": "8 Rh at 2.82 Å, 2 Sc at 3.19 Å and 4 Zr at 3.28 Å", "Zr": "8 Rh at 2.82 Å, 2 Zr at 3.19 Å and 4 Sc at 3.28 Å", "Rh": "4 Sc at 2.82 Å, 4 Zr at 2.82 Å and 6 Rh (2 at 3.19 and 4 at 3.28 Å)"}, "lowest_mixture_of_other_formulas": [{"formula": "ScRh", "space_group": "Pm-3m", "share_of_atoms": 0.5, "formation_energy_eV_per_atom": -1.075, "structure_is_from": "the Materials Project"}, {"formula": "ZrRh", "space_group": "Pnma", "share_of_atoms": 0.5, "formation_energy_eV_per_atom": -0.871, "structure_is_from": "the Materials Project"}], "energy_above_that_mixture_meV_per_atom": 36}, "structure": {"cell": {"a": 4.638, "c": 3.192}, "sites": [["Sc", "1a", 0, 0, 0], ["Zr", "1c", 0.5, 0.5, 0], ["Rh", "2e", 0, 0.5, 0.5]], "relaxed_in": "r²SCAN", "before_relaxation": {"source": "a calculated one from the Alexandria database", "space_group": "P4/mmm", "cell": {"a": 4.58, "c": 3.333}, "sites": [["Sc", "1a", 0, 0, 0], ["Zr", "1c", 0.5, 0.5, 0], ["Rh", "2e", 0, 0.5, 0.5]]}}, "notes_on_the_results": {"notes": ["Another structure of this formula, one built by analogy with a form of ScHfRh₂, in space group Fm-3m, lies 3 meV per atom below the crystal, which counts as a tie, and has nearly the same volume.", "No lower state came from starting with parallel or opposed spins."]}, "run_times": {"relaxation_and_ground_state": ["The learned potential PET-MAD, first guess at the structure, which DFT may not use (4 atoms): 10 s on 4 vCPUs (AMD EPYC).", "r²SCAN single point, 16 runs: from 5 s (4 atoms, 448 k-points, light settings) to 29 s (8 atoms, 224 k-points, spin-polarised, light settings) on 4 vCPUs (Intel Xeon), summing to 3.2 min.", "r²SCAN relaxation (4 atoms, 512 k-points, 4 steps): 12 s on 4 vCPUs (Intel Xeon).", "r²SCAN relaxation (4 atoms, 3,000 k-points, 7 steps): 18 s on 16 vCPUs (Intel Xeon).", "r²SCAN single point with band energies (4 atoms, 648 k-points, bands at 282 k-points): 11 s on 4 vCPUs (Intel Xeon).", "Together these used 20 vCPU-minutes."]}}